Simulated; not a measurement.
{"formula": "MgTiF6", "space_group": "Fm-3m", "property": "band gap under pressure", "method": {"name": "r²SCAN, from cells of slightly less and more volume with the shape and atoms relaxed, at 0 K", "program": "dft", "known_error": "In our tests of r²SCAN on nine mostly stiff crystals without moments, the gap's dE/d ln V was on average 1.0 eV from the measured one and its dE/dP 7 meV per GPa, though a soft crystal's error per GPa can be many times that."}, "notes": ["The remaining notes are on the crystal's structure and ground state.", "The gap of a halide in r²SCAN is typically 25 to 35% too narrow, by our tests."], "values": {"gap_slope_with_pressure_meV_per_GPa": 29.7, "gap_slope_with_log_volume_eV": -2.55, "least_direct_gap_slope_with_log_volume_eV": -2.55, "hydrostatic_bulk_modulus_GPa": 85.9}, "structure": {"cell": {"a": 7.688}, "sites": [["Mg", "4a", 0, 0, 0], ["Ti", "4b", 0.5, 0.5, 0.5], ["F", "24e", 0.2571, 0, 0]], "relaxed_in": "r²SCAN", "starting_structure": "a calculated one from the Alexandria database"}, "ground_state": {"method": "r²SCAN", "program": "dft", "energy_above_hull_meV_per_atom": 0, "band_gap_eV": 5.19, "magnetic_order": "none"}, "notes_on_the_results": {"notes": ["With 2% less and more volume (steps of 0.02 in ln V), and the shape and atoms relaxed, the pressure changes by +1.80 and −1.63 GPa, which is a bulk modulus of 85.9 GPa.", "The r²SCAN gap changes by +52 meV when squeezed and by −50 meV when stretched, so dE/d ln V is −2.55 eV and dE/dP is 29.7 meV per GPa.", "The gap stays direct, so the least direct gap has nearly the same slope."]}, "run_times": {"this_property": ["r²SCAN relaxation in a fixed cell, 3 runs (8 atoms, 7×7×7 k-mesh): from 7 s (1 step) to 9 s (3 steps) on 4 vCPUs (AMD EPYC), summing to 24 s.", "r²SCAN single point with band energies, 3 runs (8 atoms, 5×5×5 k-mesh, bands at 20 k-points): 6 to 8 s each on 4 vCPUs (AMD EPYC), summing to 21 s.", "Together these used 3.0 vCPU-minutes."]}}